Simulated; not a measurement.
{"formula": "Mn5Sb(PO4)6", "space_group": "P1", "property": "relaxed structure and formation energy", "method": {"name": "r²SCAN+U (U = 1.7 eV on Mn)", "program": "dft", "known_error": "On oxides and halides with a U in our tests, it missed measured formation enthalpies by 0.03 eV per atom and volumes by 1% on average. Its competing phases and elements may have used any of our builds. Put on one zero, their energies agreed within 0.13 meV per atom in nine of ten, but about one magnetic run in fifty ended in another state."}, "notes": ["A learned potential took the relaxation's first steps, and DFT finished it. No distortion of lower symmetry was looked for, except any that an order of spins or orbitals brings, so the crystal may be unstable against one.", "The values with spin–orbit coupling rest on a further run, with no atom moved and the spins started along c. All the others leave it out.", "The hull is built from a list of measured and predicted phases of these elements, in the same method. Most of those were relaxed by a learned potential and then loosely by DFT, which in a few left the potential's cell as it was.", "The energies of the metals with a U, and of O₂, F₂ and Cl₂, each have a shift that is fitted to measured formation enthalpies.", "A label such as Mn1 counts that element's sites, in the structure's order.", "The formation energy is relative to Mn's fitted energy, rhombohedral Sb, black P (measured enthalpies usually start from red P or else from white P, which lies higher) and O₂'s fitted energy.", "In our tests on oxides of divalent Mn or Ni, the gap in r²SCAN with a U was mostly too narrow, by up to 1.8 eV.", "r²SCAN+U can choose the wrong magnetic order, or give one to a crystal that really has none.", "With a U, an order of the d orbitals can distort a crystal far more than it really does."], "caution": "Some of these results are doubtful; see the notes after them.", "structure": {"cell": {"a": 8.451, "b": 8.54, "c": 8.564, "alpha": 60.62, "beta": 88.5, "gamma": 60.38}, "sites": [["Mn", "1a", 0, 0, 0], ["Mn", "1a", 0.0505, 0.3195, 0.3314], ["Mn", "1a", 0.1347, 0.5838, 0.7086], ["Mn", "1a", 0.5657, 0.2953, 0.8498], ["Mn", "1a", 0.6308, 0.5768, 0.2082], ["Sb", "1a", 0.499, 0.003, 0.4962], ["P", "1a", 0.3155, 0.4987, 0.3992], ["P", "1a", 0.3162, 0.788, 0.8123], ["P", "1a", 0.3262, 0.0703, 0.1062], ["P", "1a", 0.8162, 0.7965, 0.8942], ["P", "1a", 0.8228, 0.0884, 0.3041], ["P", "1a", 0.8249, 0.496, 0.6069], ["O", "1a", 0.1341, 0.9192, 0.8461], ["O", "1a", 0.1394, 0.0999, 0.0526], ["O", "1a", 0.1398, 0.695, 0.2453], ["O", "1a", 0.3067, 0.9651, 0.6156], ["O", "1a", 0.3082, 0.1055, 0.2757], ["O", "1a", 0.3085, 0.304, 0.4228], ["O", "1a", 0.3209, 0.6205, 0.7836], ["O", "1a", 0.3247, 0.4662, 0.5932], ["O", "1a", 0.3544, 0.2397, 0.9555], ["O", "1a", 0.4965, 0.669, 0.9569], ["O", "1a", 0.4994, 0.8477, 0.1767], ["O", "1a", 0.5036, 0.4666, 0.3665], ["O", "1a", 0.6286, 0.1188, 0.334], ["O", "1a", 0.6377, 0.9217, 0.7302], ["O", "1a", 0.6406, 0.7243, 0.534], ["O", "1a", 0.7849, 0.3381, 0.757], ["O", "1a", 0.8002, 0.9741, 0.9116], ["O", "1a", 0.8099, 0.1125, 0.1131], ["O", "1a", 0.8157, 0.6267, 0.0797], ["O", "1a", 0.8242, 0.2788, 0.2822], ["O", "1a", 0.8524, 0.4676, 0.4438], ["O", "1a", 0.9894, 0.8831, 0.461], ["O", "1a", 0.9967, 0.4779, 0.6831], ["O", "1a", 0.9986, 0.6741, 0.8584]], "relaxed_in": "r²SCAN+U (U = 1.7 eV on Mn)", "before_relaxation": {"source": "a calculated one from the Materials Project", "space_group": "R3", "cell": {"a": 8.678, "c": 21.364}, "sites": [["Mn", "3a", 0, 0, 0], ["Mn", "3a", 0, 0, 0.1402], ["Mn", "3a", 0, 0, 0.3488], ["Mn", "3a", 0, 0, 0.4937], ["Mn", "3a", 0, 0, 0.6383], ["Sb", "3a", 0, 0, 0.8502], ["P", "9b", 0.0041, 0.71, 0.2435], ["P", "9b", 0.0388, 0.3709, 0.4098], ["O", "9b", 0.0014, 0.1969, 0.6848], ["O", "9b", 0.0051, 0.8033, 0.1833], ["O", "9b", 0.0183, 0.8377, 0.9142], ["O", "9b", 0.0204, 0.1855, 0.4175], ["O", "9b", 0.1343, 0.6737, 0.9708], ["O", "9b", 0.1376, 0.4682, 0.4719], ["O", "9b", 0.1659, 0.6805, 0.2384], ["O", "9b", 0.1698, 0.4803, 0.7404]]}}, "values": {"formation_energy_eV_per_atom": -2.28, "energy_above_hull_meV_per_atom": 39, "band_gap_eV": 1.17, "gap_is_direct": false, "least_direct_gap_eV": 1.2, "density_g_per_cm3": 3.58, "volume_Å3_per_atom": 12.47, "magnetic_order": "ferrimagnetic", "kind_of_order_is_decided_in_this_method": true, "net_moment_μB_per_formula_unit": 6.0, "formation_energy_with_spin_orbit_eV_per_atom": -2.279, "band_gap_with_spin_orbit_eV": 1.17, "dimensions_of_bonding": 3, "is_polar": true, "nearest_neighbours_Å": {"P–O": 1.49, "Mn–O": 1.86, "Sb–O": 1.91}, "neighbours": {"Mn1, Mn3 and Mn5": "6 O at 1.86 to 2.30 Å [MnO₆ octahedron, uneven bonds, angles 76 to 102°]", "Mn2": "6 O at 2.09 to 2.52 Å", "Mn4": "6 O at 2.12 to 2.32 Å", "Sb": "6 O at 1.91 to 2.02 Å [SbO₆ octahedron, angles 79 to 98°]", "P1, P2, P3, P4, P5 and P6": "4 O at 1.49 to 1.61 Å", "O1, O2, O3, O10, O11, O12, O22, O23 and O24": "1 P at 1.49 to 1.52 Å and 1 Mn at 1.86 to 2.08 Å (P–O–Mn 148 to 157°)", "O4, O5 and O6": "1 P at 1.59 to 1.61 Å, 1 Sb at 1.97 to 2.02 Å (P–O–Sb 134 to 136°) and 1 Mn at 2.26 to 2.52 Å", "O7, O8, O18 and O19": "1 P at 1.54 to 1.55 Å and 2 Mn (1 at 1.93 to 1.99 and 1 at 2.24 to 2.32 Å)", "O9, O16, O17, O20 and O21": "1 P at 1.52 to 1.55 Å and 2 Mn at 1.98 to 2.30 Å", "O13, O14 and O15": "1 P at 1.56 to 1.57 Å and 1 Sb at 1.91 to 1.96 Å (P–O–Sb 147 to 156°)"}, "shortest_distances_of_other_pairs_Å": {"Mn–Mn": 2.96, "Mn–Sb": 3.17}, "lowest_mixture_of_other_formulas": [{"formula": "MnPO4", "space_group": "P2_1/c", "share_of_atoms": 0.5, "formation_energy_eV_per_atom": -2.34, "structure_is_by_analogy": true}, {"formula": "Mn2P2O7", "space_group": "C2/m", "share_of_atoms": 0.306, "formation_energy_eV_per_atom": -2.459}, {"formula": "SbO(PO4)", "space_group": "C2/c", "share_of_atoms": 0.194, "formation_energy_eV_per_atom": -2.045, "structure_is_from": "the Materials Project"}], "energy_above_that_mixture_meV_per_atom": 39}, "notes_on_the_results": {"notes": ["The crystal's relaxation began in space group R3 with 36 atoms in the primitive cell, and didn't keep that symmetry.", "Through their 6 O, Mn1, Mn3 and Mn5 each share a face with 1 Mn, and corners with 6 P. Through its 6 O, Mn2 shares faces with 1 Mn and 1 Sb, and corners with 6 P. Through its 6 O, Mn4 shares faces with 2 Mn, and corners with 6 P. Through its 6 O, Sb shares a face with 1 Mn, and corners with 6 P. Through its 4 O, each P shares corners with 5 Mn and 1 Sb.", "No other structure of this formula was found to lie lower.", "Occupations of the d shells' natural orbitals, out of 1 for each spin, with U = 1.7 eV on Mn: Mn2, majority 1.00 × 2, 0.99 × 3 and minority 0.08, 0.06, 0.02 × 3; Mn5, majority 0.99 × 3, 0.98, 0.40 and minority 0.22, 0.14, 0.09, 0.07, 0.06; Mn1, majority 1.00, 0.99 × 3, 0.40 and minority 0.22, 0.13, 0.08, 0.06, 0.05; Mn4, majority 1.00 × 2, 0.99 × 3 and minority 0.08, 0.06, 0.02 × 2, 0.01. Other sites are left out.", "The electrons with a U may settle in several states, and this is the lowest that a search found in this cell. The orbitals with a U have less symmetry than the starting structure, and the atoms were free to follow.", "The band gap runs from the top of the valence bands at the zone-boundary point k = (0.5, 0, −0.5) in the minority spin to the bottom of the conduction bands at the zone-boundary point k = (0.5, 0, −0.5) in the other. The least direct gap within one spin lies at the zone-boundary point k = (0.5, 0, −0.5). Here k is in the reciprocal axes of the conventional cell."]}, "run_times": {"relaxation_and_ground_state": ["The learned potential PET-OMat, first guess at the structure, which DFT may not use (36 atoms): 22 s on 4 vCPUs (AMD EPYC).", "r²SCAN+U single point, 2 runs (36 atoms, 3×3×3 k-mesh, spin-polarised): 43 s to 7.2 min each on 16 vCPUs (AMD EPYC).", "r²SCAN+U search for the lowest filling of the orbitals, 3 runs (36 atoms, spin-polarised, light settings): from 54 s (8 k-points) to 30 min (9 k-points) on 4 vCPUs (AMD EPYC), summing to 33 min.", "r²SCAN+U single point, 61 runs (spin-polarised): from 17 s (36 atoms, 3×3×3 k-mesh, light settings) to 4.5 min (72 atoms, 72 k-points) on 16 vCPUs (AMD EPYC), summing to 40 min.", "r²SCAN+U relaxation, 2 runs (36 atoms, spin-polarised): 2.4 min (3×3×3 k-mesh, 13 steps) and 6.7 min (50 k-points, 24 steps) on 16 vCPUs (AMD EPYC).", "r²SCAN+U single point with band energies, 4 runs (36 atoms, spin-polarised): from 38 s (3×3×3 k-mesh, bands at 18 k-points) to 4.3 min (144 k-points, bands at 123 k-points) on 16 vCPUs (AMD EPYC), summing to 10 min.", "r²SCAN+U+SOC single point with band energies (36 atoms, 3×3×3 k-mesh, bands at 18 k-points): 1.9 min on 16 vCPUs (AMD EPYC).", "Together these used 21 vCPU-hours."]}}